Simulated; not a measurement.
{"material": "amorphous SiO₂/largely crystalline HfO₂ with an oxide layer of 75% Ba and 25% Tb", "family": "dipole layers between amorphous silica and largely crystalline hafnia", "design": {"dopant": "Tb", "codopant": "Ba", "share": 75}, "added_cations_1e14_per_cm2": {"Ba": 5.44, "Tb": 1.81}, "method": "Learned potentials made this structure. NEP89 quenched the two films, and PET-MAD relaxed them, and then, with every mass set to 25 u, melted the middle of the stack at 5000 K, held it at 3200 K for 4.5 ps, cooled it to 1400 K in 9 ps and then to 100 K, and relaxed it. r²SCAN in our DFT code at 500 eV (PAW, Γ point, dipole correction) then relaxed it for up to 12 steps, towards 0.12 eV/Å. Atoms tagged 0 stayed where the potentials put them, and those tagged 2 moved as one body. The undoped stacks' and crystalline oxides' values were calculated beforehand in our DFT code, with the same PAW files. A threshold shift is the vacuum step of a blank, which is the same stack with a layer of HfO₂, less this stack's. The learned potential is poor for open 4f shells, so it melted Y in place of Tb, and only the DFT relaxation tells the two apart. There Tb is trivalent, with its 4f electrons held in the core, so their levels are left out of the gap.", "check_against_measurements": "This method missed its check: for six elements, differences between mean shifts were 0.32 V off, where 0.25 was allowed and predicting no change gives 0.44. That supports a large change's direction, and not its size. The other quantities are unchecked. No measured shift was compared for Ba. No measured shift was compared for Tb.", "limits": "There is no silicon channel, gate metal or fixed charge, and the layer was put at the interface by hand. The potentials have no explicit long-range electrostatics. PET-MAD's energies favour large dipoles more than r²SCAN's do, so it probably exaggerates differences between layers. The slab's free faces can set its gap. The melt's height is fixed by an assumed volume for each oxide, which the added thickness mostly repeats.", "note": "This is one small glass. Its step scatters from glass to glass by 0.6 to 1.2 V, depending on the layer, so only the mean of many is a prediction. A state's shares are as our DFT code divides it among the atoms, and another division would give other shares.", "caution": "Some of these results are doubtful; see the notes after them.", "zero_of_the_shifts": "The blank only adds HfO₂ to HfO₂, which should shift nothing, yet its vacuum step lies 0.26 ± 0.05 V from that of the stack with no layer, for an unknown cause. So the zero of these shifts is unsure by about that much, and those from the blank were mostly more negative than the measured ones.", "threshold_shift_of_all_cells_V": {"mean": -1.059, "standard_error": 0.084, "cells": 127, "mean_from_the_stack_with_no_layer": -0.798}, "r2SCAN": {"vacuum_step_hafnia_less_silica_eV": -0.263, "slab_gap_eV": 3.931, "highest_filled_state_shares": {"Si": 0.02, "O": 0.91, "Hf": 0.0, "Ba": 0.06, "Tb": 0.01}, "lowest_empty_state_shares": {"Si": 0.26, "O": 0.64, "Hf": 0.02, "Ba": 0.06, "Tb": 0.02}, "threshold_shift_V": -1.265, "largest_force_left_eV_per_angstrom": 0.092, "dopants": {"Ba": {"effective_coordination_number": 5.64, "oxygen_bond_angstrom": 2.718, "share_of_its_oxygens_on_Si": 0.52, "share_of_its_oxygens_on_Hf": 0.52}, "Tb": {"effective_coordination_number": 5.73, "oxygen_bond_angstrom": 2.273, "share_of_its_oxygens_on_Si": 0.08, "share_of_its_oxygens_on_Hf": 0.83}}, "Si_O_Si_bridges": 43, "oxygens_on_one_Si": 10, "O_O_bonds": 0}, "structure_from_the_learned_potentials": {"cell_angstrom": [10.5, 10.5, 29.0], "elements": "Si O O O O O O O O O Si O Si O O Si Si Si O O O O Si O O O O O Si O O Si O O O Si Si O O O O O O O O Si O Si O O Si Si Si O Si Si Si Si O O Si O O Si O O O Si O O Si O O O Hf Hf Hf O O Hf Hf O O O O Hf O O O Hf O O Hf O O O Hf O O Hf Hf Hf O Hf O O O O Hf O Hf O O O Hf Hf O O O O Hf O Hf O Hf O O O O Hf O O O O O O O Hf O O O O Hf Hf O Ba O Ba O O O Ba Ba O O Tb Ba O Ba O Tb", "tags": "10111111100010110000100100100100111111000100100010111111100011001100011121121111111122221112121212122121122122222111212221212212122211211121122211111111111111111", "positions_angstrom": [[9.024, 2.689, 13.679], [1.604, 3.578, 8.416], [8.91, 1.612, 9.562], [7.145, 5.508, 11.791], [7.07, 8.039, 11.448], [8.029, 9.677, 9.616], [7.359, 0.016, 12.097], [4.928, 5.545, 10.447], [5.43, 9.683, 10.416], [5.848, 6.997, 8.779], [1.526, 3.075, 6.883], [8.261, 9.441, 5.152], [8.818, 2.976, 10.47], [1.726, 1.472, 6.818], [9.846, 9.62, 12.098], [8.638, 10.148, 13.097], [8.939, 3.014, 5.798], [4.393, 4.19, 6.825], [9.164, 0.213, 7.275], [5.529, 4.785, 5.766], [4.378, 1.512, 9.992], [5.599, 0.946, 5.98], [9.341, 0.075, 5.657], [9.087, 1.013, 13.872], [7.541, 5.536, 7.336], [2.897, 3.779, 6.219], [1.808, 5.421, 10.57], [0.413, 10.182, 5.395], [8.28, 0.438, 8.595], [1.23, 7.96, 12.64], [4.138, 5.215, 8.058], [7.196, 8.347, 5.784], [9.482, 7.016, 11.776], [10.434, 3.301, 14.133], [2.412, 2.932, 10.893], [2.857, 0.506, 17.114], [2.016, 8.752, 9.086], [7.35, 3.72, 10.048], [1.435, 9.415, 7.635], [3.192, 10.084, 5.747], [8.231, 4.339, 5.094], [2.469, 1.356, 15.828], [5.116, 2.912, 7.521], [6.744, 0.899, 8.31], [8.299, 6.638, 9.575], [7.1, 5.345, 5.776], [7.702, 2.66, 6.822], [7.386, 6.855, 8.28], [2.83, 9.898, 9.922], [7.171, 6.848, 5.096], [1.412, 3.985, 10.035], [4.406, 6.369, 9.096], [3.877, 2.339, 11.334], [8.637, 2.79, 12.082], [4.317, 10.48, 9.547], [7.993, 6.754, 11.161], [6.965, 9.534, 10.846], [1.708, 10.411, 6.379], [7.702, 8.119, 7.313], [9.097, 1.572, 5.006], [6.16, 4.473, 10.922], [5.162, 3.404, 11.624], [4.488, 10.1, 7.976], [6.295, 1.896, 7.118], [0.711, 8.401, 10.028], [3.779, 1.457, 12.663], [5.653, 8.899, 5.802], [4.717, 10.113, 6.367], [10.487, 3.394, 6.309], [10.256, 3.71, 10.281], [0.107, 8.236, 11.555], [3.18, 7.499, 9.089], [4.755, 5.864, 23.994], [1.161, 5.858, 20.297], [5.176, 5.818, 18.708], [6.194, 9.368, 22.467], [5.459, 2.429, 18.351], [5.772, 2.776, 16.422], [8.934, 5.774, 19.981], [7.924, 0.56, 19.752], [2.554, 7.647, 19.756], [8.917, 7.624, 18.029], [3.593, 1.373, 18.348], [6.401, 5.792, 20.394], [2.313, 5.866, 23.942], [0.943, 2.367, 22.462], [10.006, 9.366, 23.994], [5.079, 0.617, 22.176], [3.645, 5.937, 20.074], [5.362, 9.204, 18.424], [9.021, 9.264, 20.002], [10.328, 7.617, 22.179], [7.227, 4.526, 16.24], [5.08, 7.615, 22.18], [9.068, 0.366, 18.09], [10.329, 4.117, 22.178], [10.271, 9.236, 18.245], [2.313, 2.367, 23.935], [8.092, 6.292, 15.456], [8.86, 4.115, 23.571], [6.197, 2.366, 22.472], [7.879, 4.043, 19.943], [10.006, 5.866, 23.993], [7.862, 7.57, 19.913], [1.388, 4.27, 18.043], [5.079, 4.115, 22.179], [2.355, 0.614, 21.98], [8.915, 2.388, 19.784], [0.944, 5.867, 22.468], [2.313, 9.37, 23.94], [3.607, 4.114, 23.568], [7.564, 2.369, 23.95], [7.607, 4.112, 21.987], [4.077, 3.942, 18.643], [2.379, 4.245, 19.791], [8.135, 8.18, 16.05], [7.607, 0.622, 21.987], [1.609, 2.355, 20.276], [7.606, 7.616, 21.986], [4.754, 9.365, 23.991], [3.607, 0.614, 23.565], [6.345, 2.425, 20.278], [6.194, 5.865, 22.469], [9.971, 9.024, 16.243], [3.608, 7.615, 23.569], [7.564, 9.37, 23.94], [6.472, 9.336, 20.279], [2.357, 4.118, 21.981], [1.18, 9.403, 20.31], [8.858, 7.616, 23.57], [10.008, 2.365, 23.991], [10.328, 0.616, 22.176], [6.423, 7.473, 18.545], [5.428, 5.669, 16.528], [4.755, 2.364, 23.994], [3.734, 9.45, 19.75], [6.279, 8.876, 16.43], [2.372, 0.479, 19.92], [7.564, 5.867, 23.942], [1.491, 0.126, 17.988], [8.942, 4.43, 17.3], [2.356, 7.616, 21.985], [0.944, 9.366, 22.466], [8.86, 0.616, 23.57], [3.88, 9.798, 16.845], [0.102, 5.875, 14.114], [1.183, 7.662, 18.301], [10.273, 2.27, 16.99], [4.011, 8.867, 14.072], [8.096, 9.104, 14.181], [7.872, 3.319, 14.658], [1.935, 10.464, 13.578], [3.287, 3.967, 15.98], [6.64, 4.222, 18.336], [3.961, 7.468, 18.116], [4.14, 7.612, 15.811], [5.574, 0.373, 14.575], [2.758, 6.153, 14.859], [3.422, 6.781, 12.384], [6.324, 0.554, 18.369], [10.372, 5.849, 18.369]]}, "structure_after_r2SCAN": {"cell_angstrom": [10.5, 10.5, 29.0], "elements": "Si O O O O O O O O O Si O Si O O Si Si Si O O O O Si O O O O O Si O O Si O O O Si Si O O O O O O O O Si O Si O O Si Si Si O Si Si Si Si O O Si O O Si O O O Si O O Si O O O Hf Hf Hf O O Hf Hf O O O O Hf O O O Hf O O Hf O O O Hf O O Hf Hf Hf O Hf O O O O Hf O Hf O O O Hf Hf O O O O Hf O Hf O Hf O O O O Hf O O O O O O O Hf O O O O Hf Hf O Ba O Ba O O O Ba Ba O O Tb Ba O Ba O Tb", "tags": "10111111100010110000100100100100111111000100100010111111100011001100011121121111111122221112121212122121122122222111212221212212122211211121122211111111111111111", "positions_angstrom": [[9.16, 2.514, 13.526], [1.604, 3.578, 8.416], [8.969, 1.61, 9.483], [7.149, 5.448, 11.763], [7.08, 7.994, 11.395], [8.029, 9.655, 9.574], [7.426, -0.025, 12.038], [4.971, 5.473, 10.379], [5.436, 9.689, 10.413], [5.848, 6.997, 8.779], [1.526, 3.075, 6.883], [8.261, 9.441, 5.152], [8.86, 2.959, 10.392], [1.726, 1.472, 6.818], [9.867, 9.473, 11.924], [8.73, 10.023, 12.975], [8.939, 3.014, 5.798], [4.393, 4.19, 6.825], [9.164, 0.213, 7.275], [5.529, 4.785, 5.766], [4.329, 1.505, 9.952], [5.599, 0.946, 5.98], [9.341, 0.075, 5.657], [9.341, 0.845, 13.703], [7.541, 5.536, 7.336], [2.897, 3.779, 6.219], [1.795, 5.476, 10.443], [0.413, 10.182, 5.395], [8.28, 0.438, 8.595], [1.253, 7.818, 12.525], [4.138, 5.215, 8.058], [7.196, 8.347, 5.784], [9.494, 6.885, 11.733], [10.515, 3.199, 14.012], [2.438, 3.008, 10.887], [2.875, 0.118, 16.778], [2.025, 8.714, 9.059], [7.384, 3.687, 9.994], [1.435, 9.415, 7.635], [3.192, 10.084, 5.747], [8.231, 4.339, 5.094], [2.477, 1.0, 15.523], [5.116, 2.912, 7.521], [6.744, 0.899, 8.31], [8.307, 6.607, 9.553], [7.1, 5.345, 5.776], [7.702, 2.66, 6.822], [7.386, 6.855, 8.28], [2.822, 9.856, 9.928], [7.171, 6.848, 5.096], [1.415, 4.013, 10.004], [4.418, 6.359, 9.084], [3.881, 2.344, 11.303], [8.721, 2.666, 11.966], [4.305, 10.461, 9.548], [7.994, 6.695, 11.143], [6.979, 9.498, 10.81], [1.708, 10.411, 6.379], [7.702, 8.119, 7.313], [9.097, 1.572, 5.006], [6.19, 4.422, 10.874], [5.197, 3.364, 11.587], [4.488, 10.1, 7.976], [6.295, 1.896, 7.118], [0.712, 8.29, 9.931], [3.781, 1.468, 12.625], [5.653, 8.899, 5.802], [4.717, 10.113, 6.367], [10.487, 3.394, 6.309], [10.27, 3.738, 10.225], [0.124, 8.077, 11.454], [3.215, 7.497, 9.048], [4.827, 5.407, 23.59], [1.217, 5.406, 19.896], [5.204, 5.385, 18.333], [6.266, 8.91, 22.063], [5.484, 2.009, 17.972], [5.748, 2.356, 16.051], [8.988, 5.339, 19.618], [7.968, 0.111, 19.32], [2.603, 7.204, 19.374], [8.956, 7.206, 17.673], [3.618, 0.955, 18.015], [6.459, 5.33, 19.992], [2.386, 5.409, 23.538], [1.016, 1.909, 22.058], [10.078, 8.909, 23.59], [5.151, 0.16, 21.772], [3.687, 5.491, 19.686], [5.399, 8.778, 18.085], [9.084, 8.845, 19.615], [10.4, 7.159, 21.775], [7.251, 4.191, 15.919], [5.152, 7.158, 21.776], [9.036, -0.168, 17.592], [10.402, 3.66, 21.774], [10.347, 8.791, 17.861], [2.386, 1.909, 23.531], [8.077, 5.972, 15.128], [8.932, 3.658, 23.167], [6.269, 1.909, 22.068], [7.934, 3.612, 19.532], [10.078, 5.408, 23.589], [7.919, 7.132, 19.526], [1.444, 3.834, 17.637], [5.152, 3.658, 21.775], [2.427, 0.157, 21.576], [8.954, 1.934, 19.276], [1.017, 5.41, 22.064], [2.386, 8.913, 23.536], [3.68, 3.656, 23.164], [7.637, 1.912, 23.546], [7.68, 3.654, 21.583], [4.109, 3.506, 18.257], [2.421, 3.789, 19.386], [8.165, 7.82, 15.769], [7.679, 0.164, 21.583], [1.628, 1.91, 19.882], [7.678, 7.159, 21.582], [4.827, 8.908, 23.587], [3.68, 0.157, 23.161], [6.419, 1.986, 19.879], [6.266, 5.408, 22.065], [10.125, 8.419, 15.85], [3.681, 7.157, 23.165], [7.636, 8.912, 23.536], [6.536, 8.906, 19.881], [2.43, 3.66, 21.577], [1.222, 8.947, 19.902], [8.931, 7.158, 23.166], [10.08, 1.907, 23.587], [10.4, 0.158, 21.772], [6.467, 7.035, 18.171], [5.434, 5.272, 16.162], [4.827, 1.906, 23.59], [3.774, 9.02, 19.402], [6.275, 8.476, 16.103], [2.409, 0.032, 19.549], [7.637, 5.41, 23.538], [1.501, -0.287, 17.613], [8.952, 4.055, 16.983], [2.429, 7.158, 21.581], [1.016, 8.909, 22.062], [8.932, 0.158, 23.166], [3.883, 9.404, 16.516], [0.226, 5.821, 14.091], [1.254, 7.222, 17.897], [10.298, 1.876, 16.7], [4.051, 8.619, 13.771], [8.142, 8.982, 14.027], [7.9, 2.97, 14.44], [2.004, 10.268, 13.279], [3.339, 3.544, 15.486], [6.657, 3.79, 17.952], [4.012, 7.064, 17.775], [4.201, 7.277, 15.498], [5.655, 0.06, 14.428], [2.805, 5.848, 14.549], [3.428, 6.629, 12.217], [6.337, 0.131, 17.97], [10.432, 5.421, 17.999]]}, "notes_on_the_results": {"known_limit": "Where our DFT code holds a lanthanide's 4f shell in the core, it uses pslibrary's PAW files with an added f projector. That projector was set by agreement with VASP, so a repeat in VASP isn't wholly independent. "}, "run_times": ["melt and quench of 2 cells with the learned potential PET-MAD, 64 runs (161 atoms): 2,252 to 5,806 s each on 4 vCPUs (AMD EPYC, Intel Xeon).", "r²SCAN relaxation in our DFT code, 127 runs (161 atoms): 147 to 1,047 s each on 16 vCPUs (AMD EPYC, Intel Xeon).", "HSE06 single point in our DFT code, 4 runs (161 atoms): 501 to 868 s each on 16 vCPUs (AMD EPYC, Intel Xeon)."]}